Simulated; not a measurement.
{"formula": "MoAlGe", "space_group": "P3_212", "property": "plasma frequency and Fermi velocity", "method": {"name": "r²SCAN", "program": "The DFT code and BoltzTraP2 26.3.1", "known_error": "In our tests on 28 metals, its plasma frequencies missed the measured ones by 13% in the median and were mostly too high, most of all in the magnets Fe and FeSn, at 1.7 and 2.6 times the measured."}, "notes": ["BoltzTraP2 interpolated the bands from 185 irreducible k-points. The sums over the Fermi surface are at 300 K, without spin–orbit coupling. The plasma frequency is Drude's, unscreened. All electrons are taken to have one mean free path λ, which isn't calculated. Correlations that make electrons heavier are left out."], "values": {"plasma_frequency_eV": 2.75, "rms_fermi_velocity_1e5_m_per_s": 2.53, "resistivity_times_mean_free_path_1e-16_ohm_m2": 18.2, "lowest_plasma_frequency_eV": 2.32, "highest_plasma_frequency_eV": 3.45, "resistivity_times_mean_free_path_along_best_axis_1e-16_ohm_m2": 12.6, "resistivity_times_mean_free_path_along_worst_axis_1e-16_ohm_m2": 23.5}, "structure": {"cell": {"a": 4.818, "c": 6.677}, "sites": [["Mo", "3a", 0.1637, 0.8363, "2/3"], ["Al", "3a", 0.5007, 0.4993, "2/3"], ["Ge", "3a", 0.8296, 0.1704, "2/3"]], "relaxed_in": "r²SCAN", "starting_structure": "a calculated one from the Materials Project"}, "ground_state": {"method": "r²SCAN", "program": "dft", "energy_above_hull_meV_per_atom": 0, "magnetic_order": "none"}, "notes_on_the_results": {"notes": ["The plasma frequency is 2.32 eV in the ab plane and 3.45 along c, with a root mean square of 2.75. On their own k-mesh, these sums have 0.67 states per eV and atom at the Fermi level.", "The resistivity times λ is 23.5 × 10⁻¹⁶ Ω m² in the ab plane and 12.6 along c, with a harmonic mean of 18.2."]}, "run_times": {"this_property": ["r²SCAN single point with band energies (9 atoms, 384 k-points, bands at 80 k-points): 12 s on 4 vCPUs (AMD EPYC).", "r²SCAN single point with band energies, 2 runs (9 atoms, 384 k-points): 11 s (bands at 185 k-points) and 13 s (bands at 320 k-points) on 16 vCPUs (AMD EPYC).", "BoltzTraP2, band interpolation and Boltzmann transport, 2 runs (9 atoms, 3 bands): 3 s (80 irreducible k-points) and 4 s (185 irreducible k-points) on 4 vCPUs (Intel Xeon).", "Together these used 7.7 vCPU-minutes."]}}